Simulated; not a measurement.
{"material": "amorphous SiO₂/largely crystalline HfO₂ with an oxide layer of 75% Mo and 25% In", "family": "dipole layers between amorphous silica and largely crystalline hafnia", "design": {"dopant": "Mo", "codopant": "In", "share": 25}, "added_cations_1e14_per_cm2": {"In": 1.81, "Mo": 5.44}, "method": "Learned potentials made this structure. NEP89 quenched the two films, and PET-MAD relaxed them, and then, with every mass set to 25 u, melted the middle of the stack at 5000 K, held it at 3200 K for 4.5 ps, cooled it to 1400 K in 9 ps and then to 100 K, and relaxed it. r²SCAN at 500 eV (PAW, Γ point, dipole correction) then relaxed it for up to 12 steps, towards 0.12 eV/Å. Atoms tagged 0 stayed where the potentials put them, and those tagged 2 moved as one body. The undoped stacks' and crystalline oxides' values were calculated beforehand in the DFT code, with the same PAW files. A threshold shift is the vacuum step of a blank, which is the same stack with a layer of HfO₂, less this stack's.", "check_against_measurements": "This method missed its check: for six elements, differences between mean shifts were 0.32 V off, where 0.25 was allowed and predicting no change gives 0.44. That supports a large change's direction, and not its size. The other quantities are unchecked. No measured shift was compared for In. No measured shift was compared for Mo.", "limits": "There is no silicon channel, gate metal or fixed charge, and the layer was put at the interface by hand. The potentials have no explicit long-range electrostatics. PET-MAD's energies favour large dipoles more than r²SCAN's do, so it probably exaggerates differences between layers. The slab's free faces can set its gap. The melt's height is fixed by an assumed volume for each oxide, which the added thickness mostly repeats.", "note": "This is one small glass. Its step scatters from glass to glass by 0.6 to 1.2 V, depending on the layer, so only the mean of many is a prediction. A state's shares are as the DFT code divides it among the atoms, and another division would give other shares.", "zero_of_the_shifts": "The blank only adds HfO₂ to HfO₂, which should shift nothing, yet its vacuum step lies 0.26 ± 0.05 V from that of the stack with no layer, for an unknown cause. So the zero of these shifts is unsure by about that much, and those from the blank were mostly more negative than the measured ones.", "threshold_shift_of_all_cells_V": {"mean": -0.289, "standard_error": 0.073, "cells": 125, "mean_from_the_stack_with_no_layer": -0.028}, "r2SCAN": {"vacuum_step_hafnia_less_silica_eV": -1.048, "slab_gap_eV": 1.821, "highest_filled_state_shares": {"Si": 0.0, "O": 0.95, "Hf": 0.05, "Mo": 0.0, "In": 0.0}, "lowest_empty_state_shares": {"Si": 0.01, "O": 0.37, "Hf": 0.0, "Mo": 0.53, "In": 0.1}, "threshold_shift_V": -0.974, "largest_force_left_eV_per_angstrom": 0.095, "dopants": {"In": {"effective_coordination_number": 4.12, "oxygen_bond_angstrom": 2.092, "share_of_its_oxygens_on_Si": 0.22, "share_of_its_oxygens_on_Hf": 0.22}, "Mo": {"effective_coordination_number": 4.26, "oxygen_bond_angstrom": 1.808, "share_of_its_oxygens_on_Si": 0.15, "share_of_its_oxygens_on_Hf": 0.52}}, "Si_O_Si_bridges": 44, "oxygens_on_one_Si": 8, "O_O_bonds": 0}, "structure_from_the_learned_potentials": {"cell_angstrom": [10.5, 10.5, 30.0], "elements": "Si O Si O Si O Si Si O O O Si O Si O O O Si O O O O Si O Si O O O O Si O O O O O O Si Si Si Si Si O O O O O Si O O O O O O O O O Si O O O Si Si O O O Si O Si O O Si Si O O Hf Hf O O Hf O Hf O O O O Hf Hf O Hf O Hf O O Hf O O O O O Hf O Hf O O O O Hf O O O O Hf O O Hf O O Hf Hf O O Hf O Hf Hf O Hf O O O Hf O O O Hf O O O O O O Hf Hf O Mo O O O In Mo O O O Mo O O O O O O O In O Mo O O O O O O Mo Mo O", "tags": "01010000111111011111110110011001001011101000011110000010000101001101001012122112212112211222111221112121111122121111221112221212122122122212122211111111111111111111111111111", "positions_angstrom": [[3.743, 9.258, 7.162], [4.971, 3.78, 10.734], [0.996, 9.025, 6.32], [3.326, 1.748, 10.494], [5.669, 6.847, 7.328], [3.729, 0.395, 7.375], [1.188, 6.043, 6.001], [9.689, 3.949, 5.77], [5.983, 4.563, 12.928], [0.986, 5.938, 16.945], [5.105, 7.786, 12.911], [8.699, 1.154, 9.213], [1.081, 7.565, 10.1], [1.631, 4.454, 10.673], [6.398, 7.084, 8.753], [7.788, 6.488, 13.254], [9.431, 6.74, 18.819], [2.733, 1.118, 17.571], [0.232, 4.655, 9.872], [8.617, 10.225, 9.921], [3.988, 2.575, 12.852], [1.597, 3.225, 11.757], [3.985, 4.706, 6.122], [7.897, 4.29, 15.879], [2.693, 2.028, 11.965], [5.349, 4.508, 5.196], [6.988, 3.467, 7.03], [8.81, 2.211, 10.455], [1.891, 0.71, 12.512], [10.188, 5.199, 8.435], [9.614, 4.097, 7.397], [10.2, 9.58, 11.819], [8.946, 6.193, 8.72], [3.477, 3.138, 6.361], [2.102, 5.763, 11.538], [4.702, 2.614, 8.442], [5.358, 3.245, 12.21], [7.401, 5.237, 12.368], [3.934, 3.063, 9.748], [4.295, 1.884, 7.058], [8.206, 2.467, 11.954], [2.595, 9.152, 6.013], [4.532, 5.652, 7.373], [8.241, 4.316, 5.064], [0.747, 9.041, 7.931], [2.709, 4.096, 9.503], [1.278, 7.16, 11.702], [8.385, 7.837, 10.557], [0.066, 6.855, 12.698], [8.18, 1.117, 6.026], [0.695, 7.567, 5.654], [9.844, 1.242, 8.035], [0.072, 10.287, 5.832], [0.232, 5.026, 5.183], [1.673, 10.068, 10.169], [2.716, 5.594, 5.597], [6.854, 4.629, 5.879], [5.634, 1.477, 6.246], [7.288, 1.22, 8.437], [6.596, 2.183, 12.031], [9.772, 1.103, 6.384], [8.734, 9.261, 11.178], [5.046, 8.304, 6.825], [3.22, 8.6, 8.555], [7.233, 5.581, 10.773], [7.71, 6.662, 9.667], [6.85, 6.189, 6.388], [1.71, 8.772, 9.191], [0.929, 5.877, 7.612], [10.278, 2.436, 5.586], [1.319, 9.89, 11.739], [7.044, 1.832, 6.941], [4.286, 6.668, 19.231], [3.16, 3.029, 22.923], [3.122, 9.998, 20.756], [1.911, 6.521, 24.509], [6.014, 4.775, 24.933], [4.6, 9.837, 19.469], [5.85, 0.986, 19.301], [0.764, 4.772, 24.936], [1.911, 3.023, 24.509], [10.341, 8.388, 16.632], [8.409, 3.022, 22.924], [2.402, 2.575, 16.894], [1.372, 3.073, 20.462], [9.823, 8.271, 23.405], [7.161, 3.023, 24.51], [9.515, 4.864, 21.161], [5.454, 4.861, 19.289], [0.766, 8.272, 24.93], [4.573, 8.275, 23.405], [5.688, 10.025, 23.12], [9.918, 1.136, 21.323], [9.937, 2.979, 20.537], [6.57, 6.14, 20.454], [0.766, 1.273, 24.932], [8.408, 6.526, 22.923], [5.944, 6.24, 15.209], [4.779, 2.975, 15.768], [3.019, 6.758, 20.811], [3.207, 4.776, 24.882], [3.299, 2.982, 20.545], [0.437, 6.52, 23.12], [9.158, 1.617, 15.861], [4.485, 8.239, 21.292], [2.38, 8.103, 15.189], [8.387, 8.523, 17.716], [9.371, 9.87, 18.751], [0.439, 3.023, 23.119], [3.157, 10.022, 22.922], [7.027, 0.344, 20.619], [9.824, 4.771, 23.406], [8.437, 6.927, 16.076], [2.315, 8.217, 18.023], [8.261, 2.898, 17.517], [2.044, 8.514, 12.281], [8.458, 1.277, 24.881], [1.91, 10.022, 24.507], [8.832, 10.028, 20.645], [4.155, 1.259, 21.281], [5.445, 2.881, 19.753], [9.824, 1.274, 23.406], [6.015, 1.273, 24.935], [7.159, 6.524, 24.508], [5.706, 8.095, 19.483], [3.208, 8.273, 24.88], [8.469, 6.618, 20.825], [3.208, 1.275, 24.875], [2.597, 1.019, 19.192], [8.455, 4.774, 24.878], [4.573, 4.774, 23.406], [9.614, 8.237, 21.354], [8.459, 8.274, 24.882], [8.408, 10.025, 22.924], [5.959, 0.018, 16.307], [5.687, 3.024, 23.121], [3.158, 6.524, 22.923], [6.016, 8.276, 24.932], [5.132, 9.125, 15.005], [0.435, 10.022, 23.12], [6.724, 1.62, 17.427], [4.576, 1.273, 23.404], [7.162, 10.024, 24.511], [5.687, 6.525, 23.118], [8.657, 0.439, 14.653], [1.684, 0.117, 16.766], [8.484, 3.99, 12.409], [3.526, 4.0, 18.617], [9.34, 7.365, 14.212], [1.553, 8.79, 16.633], [4.232, 0.639, 17.157], [7.652, 8.338, 19.906], [4.089, 4.801, 21.145], [0.318, 5.604, 18.464], [6.723, 7.076, 17.851], [8.594, 2.201, 19.293], [3.218, 5.25, 15.48], [8.876, 1.434, 13.063], [10.147, 3.931, 18.391], [5.206, 5.062, 17.243], [6.741, 0.48, 14.363], [4.121, 7.076, 14.717], [6.444, 9.535, 17.999], [3.714, 3.962, 16.63], [4.858, 10.37, 12.28], [9.776, 9.61, 14.352], [7.32, 4.532, 18.257], [7.596, 9.41, 12.4], [1.951, 8.427, 20.743], [1.509, 5.795, 19.755], [7.007, 5.716, 16.51], [5.847, 9.378, 13.177], [7.933, 9.734, 16.054]]}, "structure_after_r2SCAN": {"cell_angstrom": [10.5, 10.5, 30.0], "elements": "Si O Si O Si O Si Si O O O Si O Si O O O Si O O O O Si O Si O O O O Si O O O O O O Si Si Si Si Si O O O O O Si O O O O O O O O O Si O O O Si Si O O O Si O Si O O Si Si O O Hf Hf O O Hf O Hf O O O O Hf Hf O Hf O Hf O O Hf O O O O O Hf O Hf O O O O Hf O O O O Hf O O Hf O O Hf Hf O O Hf O Hf Hf O Hf O O O Hf O O O Hf O O O O O O Hf Hf O Mo O O O In Mo O O O Mo O O O O O O O In O Mo O O O O O O Mo Mo O", "tags": "01010000111111011111110110011001001011101000011110000010000101001101001012122112212112211222111221112121111122121111221112221212122122122212122211111111111111111111111111111", "positions_angstrom": [[3.743, 9.258, 7.162], [4.994, 3.798, 10.735], [0.996, 9.025, 6.32], [3.39, 1.747, 10.521], [5.669, 6.847, 7.328], [3.729, 0.395, 7.375], [1.188, 6.043, 6.001], [9.689, 3.949, 5.77], [6.035, 4.616, 12.913], [1.274, 5.887, 16.768], [5.243, 7.747, 12.833], [8.701, 1.196, 9.212], [1.124, 7.568, 10.076], [1.666, 4.451, 10.647], [6.398, 7.084, 8.753], [7.923, 6.54, 13.189], [9.755, 6.644, 18.668], [3.002, 0.985, 17.48], [0.255, 4.666, 9.869], [8.63, 10.306, 9.989], [4.041, 2.604, 12.861], [1.645, 3.232, 11.745], [3.985, 4.706, 6.122], [8.146, 4.168, 15.73], [2.747, 2.043, 11.981], [5.349, 4.508, 5.196], [6.988, 3.467, 7.03], [8.818, 2.306, 10.399], [1.955, 0.709, 12.507], [10.188, 5.199, 8.435], [9.614, 4.097, 7.397], [10.302, 9.532, 11.752], [8.946, 6.193, 8.72], [3.477, 3.138, 6.361], [2.21, 5.759, 11.465], [4.702, 2.614, 8.442], [5.408, 3.282, 12.212], [7.473, 5.273, 12.357], [3.961, 3.064, 9.756], [4.295, 1.884, 7.058], [8.26, 2.505, 11.926], [2.595, 9.152, 6.013], [4.532, 5.652, 7.373], [8.241, 4.316, 5.064], [0.747, 9.041, 7.931], [2.722, 4.061, 9.473], [1.389, 7.152, 11.656], [8.391, 7.884, 10.495], [0.203, 6.809, 12.66], [8.18, 1.117, 6.026], [0.695, 7.567, 5.654], [9.844, 1.242, 8.035], [0.072, 10.287, 5.832], [0.232, 5.026, 5.183], [1.729, 10.092, 10.142], [2.716, 5.594, 5.597], [6.854, 4.629, 5.879], [5.634, 1.477, 6.246], [7.288, 1.22, 8.437], [6.651, 2.231, 12.034], [9.772, 1.103, 6.384], [8.814, 9.262, 11.163], [5.046, 8.304, 6.825], [3.22, 8.6, 8.555], [7.263, 5.6, 10.766], [7.717, 6.677, 9.656], [6.85, 6.189, 6.388], [1.724, 8.786, 9.181], [0.929, 5.877, 7.612], [10.278, 2.436, 5.586], [1.409, 9.89, 11.715], [7.044, 1.832, 6.941], [4.621, 6.534, 19.07], [3.529, 2.896, 22.762], [3.401, 9.86, 20.611], [2.28, 6.387, 24.348], [6.383, 4.642, 24.772], [4.862, 9.662, 19.323], [6.082, 0.851, 19.236], [1.133, 4.638, 24.775], [2.28, 2.89, 24.348], [10.602, 8.327, 16.432], [8.778, 2.889, 22.762], [2.691, 2.441, 16.796], [1.742, 2.982, 20.316], [10.192, 8.138, 23.244], [7.53, 2.89, 24.349], [9.887, 4.751, 21.001], [5.81, 4.741, 19.163], [1.136, 8.138, 24.769], [4.942, 8.142, 23.244], [6.057, 9.891, 22.959], [10.295, 0.998, 21.163], [10.312, 2.856, 20.396], [6.922, 6.007, 20.326], [1.135, 1.14, 24.771], [8.777, 6.393, 22.762], [6.226, 6.196, 15.152], [5.08, 2.773, 15.658], [3.364, 6.614, 20.662], [3.576, 4.643, 24.72], [3.662, 2.873, 20.434], [0.806, 6.386, 22.959], [9.404, 1.541, 15.728], [4.826, 8.088, 21.15], [2.69, 7.966, 15.062], [8.683, 8.413, 17.589], [9.715, 9.725, 18.595], [0.808, 2.89, 22.958], [3.527, 9.889, 22.761], [7.371, 0.24, 20.445], [10.193, 4.638, 23.245], [8.744, 6.797, 15.988], [2.549, 8.09, 17.9], [8.568, 2.771, 17.386], [2.145, 8.514, 12.226], [8.827, 1.143, 24.72], [2.279, 9.888, 24.346], [9.172, 9.909, 20.495], [4.545, 1.107, 21.08], [5.8, 2.783, 19.652], [10.193, 1.14, 23.244], [6.385, 1.14, 24.774], [7.529, 6.391, 24.347], [6.032, 7.968, 19.367], [3.577, 8.14, 24.719], [8.825, 6.496, 20.673], [3.577, 1.142, 24.714], [2.824, 0.846, 19.092], [8.824, 4.641, 24.717], [4.942, 4.641, 23.245], [9.969, 8.116, 21.189], [8.828, 8.141, 24.72], [8.777, 9.892, 22.763], [6.229, -0.044, 16.243], [6.056, 2.89, 22.96], [3.528, 6.39, 22.762], [6.386, 8.143, 24.771], [5.361, 9.045, 14.974], [0.804, 9.889, 22.958], [7.026, 1.516, 17.38], [4.945, 1.14, 23.243], [7.531, 9.89, 24.349], [6.056, 6.392, 22.957], [8.858, 0.381, 14.528], [2.017, -0.02, 16.607], [8.541, 4.019, 12.404], [3.87, 3.836, 18.493], [9.506, 7.402, 14.145], [1.834, 8.657, 16.483], [4.534, 0.563, 17.148], [7.98, 8.228, 19.788], [4.442, 4.688, 21.003], [0.647, 5.514, 18.297], [7.034, 6.937, 17.755], [9.036, 2.066, 19.116], [3.526, 5.069, 15.358], [8.986, 1.436, 12.956], [10.497, 3.85, 18.204], [5.537, 4.871, 17.103], [6.919, 0.474, 14.328], [4.385, 6.884, 14.606], [6.751, 9.416, 17.886], [4.035, 3.789, 16.516], [5.009, 10.359, 12.321], [10.044, 9.62, 14.224], [7.672, 4.426, 18.132], [7.78, 9.374, 12.469], [2.287, 8.269, 20.609], [1.87, 5.678, 19.565], [7.31, 5.598, 16.409], [5.992, 9.321, 13.176], [8.176, 9.607, 15.881]]}, "run_times": ["melt and quench of 2 cells with the learned potential PET-MAD, 64 runs (173 atoms): 3,303 to 6,552 s each on 4 vCPUs (AMD EPYC).", "r²SCAN relaxation, 128 runs (173 atoms): 122 to 1,024 s each on 16 vCPUs (AMD EPYC, Intel Xeon).", "HSE06 single point, 3 runs (173 atoms): 577 to 1,211 s each on 16 vCPUs (AMD EPYC, Intel Xeon)."]}